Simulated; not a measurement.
{"formula": "Sc4CoZn3", "space_group": "P4/mmm", "property": "magnetic ground state among collinear orders", "method": {"name": "r²SCAN", "program": "dft", "known_error": "On metals of V to Ni other than oxides and halides in our tests, it told rightly whether a magnet has a net moment or is an antiferromagnet in 82 of 96, made strong magnets' net moments 14% too large on average, and gave moments to 13 of 22 that have no magnetic order. Its competing phases and elements may have used one too. Put on one zero, their energies agreed within 0.13 meV per atom in nine of ten, but about one magnetic run in fifty ended in another state."}, "notes": ["The moments are spins alone, and a site's is that within a sphere whose radius is about 0.4 of its atom's shortest bond.", "A label such as Sc1 counts that element's sites, in the structure's order.", "r²SCAN puts the magnetic metals Cr, Fe and Co too low in energy beside many of their compounds, so one that has been made can seem unstable, most of all where that element is among its competing phases.", "Plain r²SCAN's moments in the antiferromagnetic metals that we tested were about right where the measured ones are large, but 1 to 2 μB too high where those are about 2 μB or less. Plain r²SCAN also gives moments, small or large, to many metals that have no magnetic order."], "caution": "Some of these results are doubtful; see the notes after them.", "structure": {"cell": {"a": 3.274, "c": 13.272}, "sites": [["Sc", "2g", 0, 0, 0.1135], ["Sc", "2g", 0, 0, 0.3721], ["Co", "1c", 0.5, 0.5, 0], ["Zn", "1d", 0.5, 0.5, 0.5], ["Zn", "2h", 0.5, 0.5, 0.2432]], "relaxed_in": "r²SCAN", "starting_structure": "a calculated one from the Alexandria database"}, "values": {"magnetic_order": "antiferromagnetic", "kind_of_order_is_decided_in_this_method": true, "net_moment_μB_per_formula_unit": 0.0, "site_moments_μB": {"Sc1": [0.19, -0.19], "Sc2": [0.03, -0.03], "Co": [1.43, -1.43]}, "list_of_orders": [{"order": "the ground state's order (spins opposed in none of the Co–Co pairs at 3.27 Å and all at 13.27 Å)", "energy_meV_per_magnetic_atom": -6.0}, {"order": "spins opposed in none of the Co–Co pairs at 3.27 Å and half at 13.27 Å", "energy_meV_per_magnetic_atom": -0.7}, {"order": "parallel spins", "energy_meV_per_magnetic_atom": 0}, {"order": "spins opposed in 1/4 of the Co–Co pairs at 3.27 Å and none at 13.27 Å", "energy_meV_per_magnetic_atom": 91}, {"order": "spins opposed in all of the Co–Co pairs at 3.27 Å and all at 13.27 Å", "energy_meV_per_magnetic_atom": 185}]}, "ground_state": {"method": "r²SCAN", "program": "dft", "energy_above_hull_meV_per_atom": 3}, "notes_on_the_results": {"notes": ["By their coarse meshes of k-points, the list's energies can be several meV off.", "Spins are parallel out to 13.10 Å, and opposed in all of the Co–Co pairs at 13.27 Å and in none at 13.50 Å. The spins form alternating (001) layers, 13.3 Å apart.", "This is the lowest state found from ten collinear starts. The list's distances and energies, per Co, are from rougher runs with fewer k-points, on the structure relaxed from parallel spins. With the full k-points, and relaxed only where that promised a gain, this state lies 5.3 meV per Co below parallel spins. Relaxing this order promised next to no gain, so its structure is the one to which the parallel start relaxed. The list leaves out further states, from +109 up."]}}